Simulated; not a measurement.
{"formula": "Cu", "space_group": "Fm-3m", "property": "lattice thermal conductivity", "of": {"temperature_K": 600}, "method": {"name": "the phonons' Boltzmann equation with three-phonon, four-phonon and isotope scattering but none by electrons, and wave-like tunnelling between branches, on forces from r²SCAN", "program": "The DFT code, phono3py 4.13 and FourPhonon 1.3, with our own scripts for the force constants", "known_error": "In our test on six metals, against the lattice's part in published calculations that have the electrons' scattering, three came within 15% and three were about 2 to 4 times too high, and four carbides and nitrides that we checked for their high values were 4 to 9 times too high."}, "notes": ["The conductivity is a mean over directions, for the perfect lattice as it is at 0 K, whether or not that survives to this temperature.", "The force constants were fitted to the forces in 66 randomly displaced supercells.", "In r²SCAN the crystal has no gap, or one of under 0.1 eV. Heat that electrons carry, which is most of a good metal's, is left out, and so is their scattering of phonons. In our test, InAs, InSb and black phosphorus, whose calculated gaps are under 0.1 eV, came within 13% of their measured conductivities. Cu, TiC and θ-TaN came within 15% of the lattice's part in published calculations that have that scattering, but W was 4 times as high. Al was about 2 to 3.5 times as high as published even without it.", "The strongest bonds set the cubic forces' share, which says little of a loosely held atom.", "The carriers' medians are weighted by the heat that each mode carries, and that of the free path needn't be the product of the other two. These medians follow whichever modes still carry the heat, so more scattering can raise them.", "Branches are counted from the lowest at each wavevector.", "The phonons' mesh has 29,791 wavevectors, and a listed mode's share of the heat is that of all its equivalent wavevectors together. The modes nearest Γ also stand for the longer waves that the mesh misses, so their shares, and those of the lowest frequencies, depend on the mesh. The four-phonon rates are sampled at random, so the lifetime and share of a mode that is scattered mostly that way can be far off.", "Tunnelling between branches is in the conductivity, and is left out of the shares of the heat and of the medians. Tunnelling isn't calculated again for any figure in grains, with one isotope or without four-phonon scattering.", "The grains' walls are taken to scatter every phonon.", "The heat capacity and the diffusivity too are the vibrations' alone.", "The supercells' electrons are smeared by 0.2 eV, which weakens any anomaly that comes from the Fermi surface.", "Wavevectors q are in the reciprocal axes of the conventional cell."], "caution": "The crystal's structure or ground state is in some doubt; see the notes after the results.", "values": {"conductivity_W_per_m_K": 7.2, "isotopically_pure_conductivity_W_per_m_K": 7.3, "conductivity_in_100_nm_grains_W_per_m_K": 6.6, "lattice_thermal_diffusivity_mm2_per_s": 2.0, "isochoric_heat_capacity_MJ_per_m3_K": 3.57, "heat_carriers": {"median_free_path_nm": 4.0, "median_speed_km_per_s": 2.5, "median_lifetime_ps": 1.4, "percent_of_heat_capacity_that_carries_half_the_heat": 14}, "frequency_below_which_heat_is_carried_cm-1": {"50%": 137, "90%": 195}, "percent_of_heat_by_frequency_cm-1": {"0 to 25": 2, "25 to 50": 9, "50 to 75": 7, "75 to 100": 8, "100 to 125": 14, "125 to 150": 20, "150 to 175": 19, "175 to 200": 12, "200 to 225": 6, "over 225": 2}, "percent_of_heat_by_branch": {"1": 29, "2": 39, "3": 32}, "modes_that_carry_the_most_heat": [{"branch": 3, "at": "q = (2/31, 0, 0)", "equivalent_wavevectors": 6, "frequency_cm-1": 28, "speed_km_per_s": 4.7, "lifetime_ps": 48, "percent_of_heat": 1.8}, {"branch": 3, "at": "q = (1/31, 1/31, 1/31)", "equivalent_wavevectors": 8, "frequency_cm-1": 29, "speed_km_per_s": 5.5, "lifetime_ps": 23, "percent_of_heat": 1.7}, {"branch": 3, "at": "q = (3/31, 1/31, 1/31)", "equivalent_wavevectors": 24, "frequency_cm-1": 51, "speed_km_per_s": 5.2, "lifetime_ps": 7.8, "percent_of_heat": 1.1}, {"branch": 3, "at": "q = (2/31, 2/31, 0)", "equivalent_wavevectors": 12, "frequency_cm-1": 45, "speed_km_per_s": 5.2, "lifetime_ps": 9.5, "percent_of_heat": 0.7}, {"branch": 1, "at": "q = (3/31, 1/31, 1/31)", "equivalent_wavevectors": 24, "frequency_cm-1": 25, "speed_km_per_s": 3.1, "lifetime_ps": 14, "percent_of_heat": 0.7}, {"branch": 3, "at": "q = (5/31, 3/31, 1/31)", "equivalent_wavevectors": 48, "frequency_cm-1": 91, "speed_km_per_s": 4.8, "lifetime_ps": 2.1, "percent_of_heat": 0.5}, {"branch": 2, "at": "q = (2/31, 0, 0)", "equivalent_wavevectors": 6, "frequency_cm-1": 19, "speed_km_per_s": 3.1, "lifetime_ps": 25, "percent_of_heat": 0.4}, {"branch": 1, "at": "q = (2/31, 0, 0)", "equivalent_wavevectors": 6, "frequency_cm-1": 19, "speed_km_per_s": 3.1, "lifetime_ps": 25, "percent_of_heat": 0.4}], "heat_capacity_weighted_anharmonic_linewidth_percent_of_frequency": 3.4, "cubic_forces_at_classical_thermal_displacements_percent_of_harmonic": 27, "four_phonon_percent_of_heat_carrying_phonons_scattering": 28, "tunnelling_percent_of_conductivity": 2}, "structure": {"cell": {"a": 3.577}, "sites": [["Cu", "4a", 0, 0, 0]], "relaxed_in": "r²SCAN", "starting_structure": "a measured one from the Crystallography Open Database"}, "ground_state": {"method": "r²SCAN", "program": "dft", "energy_above_hull_meV_per_atom": 0, "magnetic_order": "none"}, "notes_on_the_results": {"notes": ["The conductivity would be 74% higher without four-phonon scattering, and 16% lower in the relaxation-time approximation. The rise without four-phonon scattering is more than those collisions' share suggests, partly since it rests on modes with little other scattering, which are sampled coarsely.", "Our own correction for the longest sound waves, which phono3py's mesh samples poorly, gives 3% of the conductivity.", "A separate calculation of its harmonic spectrum, by frozen waves, found no imaginary mode at its own wavevectors.", "The remaining notes are on the crystal's structure and ground state.", "Learned potentials relaxed some other structures of this formula and put them higher, and DFT didn't calculate them, so one may still be lower."]}, "run_times": {"this_property": ["Drawing of randomly displaced supercells: 1 s on 4 vCPUs (AMD EPYC).", "r²SCAN single point, 68 runs: from 12 s (18 atoms, 90 k-points) to 3.0 min (30 atoms, 128 k-points) on 16 vCPUs, summing to 52 min.", "r²SCAN single point, 2 runs (16 atoms, 90 k-points): 25 to 26 s each on 4 vCPUs (AMD EPYC).", "phono3py and FourPhonon, phonon Boltzmann transport with three-phonon scattering and randomly sampled four-phonon processes, after a fit of force constants to given forces (1 atom, 29,791 three-phonon q-points): 12 min on 16 vCPUs (AMD EPYC).", "Together these used 17 vCPU-hours."]}}